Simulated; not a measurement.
{"material": "amorphous Ti₈₈La₁₂ oxide", "nominal_atomic_percent": {"La": 4.08, "O": 65.99, "Ti": 29.93}, "how_its_cells_were_made": "The learned potential PET-MAD-S 1.6 cooled 6 melts of about 100 atoms (starting temperature 2800 to 3300 K) at 61 to 73 K/ps, with its pressure corrected to DFT's, to 45% of their starting temperature, and then to 300 K in a few ps. VASP, in r²SCAN+rVV10 without spin, then relaxed each glass's atoms and volume at 0 K. Springs kept the hot anions from pairing. So fast a quench leaves more disorder than a real glass has, and the composition may really crystallise or unmix.", "cell": "Number 2 of 5. One cell's values scatter about the glass's.", "atoms_in_the_cell": {"La": 4, "O": 66, "Ti": 30}, "structure": {"method": "A learned potential's quench, last relaxed in r²SCAN+rVV10 by our DFT code.", "cubic_cell_side_angstrom": 10.552, "positions_angstrom": {"La": [[6.27, 5.96, 1.59], [8.21, 0.84, 4.08], [0.78, 3.11, 4.9], [10.48, 3.85, 1.45]], "O": [[4.06, 5.49, 10.51], [6.46, 2.15, 5.34], [10.25, 9.97, 3.74], [1.01, 6.72, 9.13], [4.56, 2.53, 1.62], [10.34, 7.03, 2.8], [3.2, 7.51, 2.66], [6.38, 9.73, 4.41], [2.15, 3.3, 0.15], [2.2, 10.21, 6.84], [3.79, 2.67, 9.1], [5.3, 7.09, 3.93], [7.15, 1.54, 7.94], [6.78, 0.7, 2.05], [2.24, 3.1, 2.76], [3.63, 7.88, 8.21], [5.77, 9.93, 8.22], [7.24, 4.7, 5.81], [1.61, 8.35, 4.53], [4.59, 0.89, 6.67], [2.18, 5.64, 4.42], [6.27, 4.0, 10.36], [8.8, 8.23, 4.46], [0.39, 1.41, 0.44], [1.15, 9.09, 1.72], [7.5, 8.53, 2.34], [1.72, 5.52, 1.65], [3.55, 0.28, 9.14], [0.89, 9.71, 9.41], [8.28, 4.11, 7.96], [0.19, 1.03, 6.07], [9.86, 4.52, 3.68], [8.43, 8.52, 8.16], [9.41, 6.44, 6.83], [7.81, 9.95, 10.16], [5.95, 5.76, 8.23], [9.38, 10.37, 1.57], [4.38, 4.93, 2.62], [8.42, 5.15, 0.9], [3.87, 10.12, 3.24], [5.52, 3.22, 7.57], [0.73, 4.34, 7.26], [5.9, 1.29, 10.25], [8.45, 6.14, 9.09], [7.55, 6.06, 3.56], [4.86, 9.3, 0.98], [10.14, 4.29, 9.68], [4.63, 4.51, 5.3], [2.79, 2.91, 6.37], [0.04, 9.13, 6.59], [9.64, 7.96, 0.48], [2.71, 7.94, 0.12], [7.27, 3.37, 2.72], [4.25, 1.74, 4.32], [6.64, 7.71, 0.05], [8.12, 10.11, 6.3], [1.75, 0.76, 3.86], [7.08, 7.4, 6.13], [10.16, 1.95, 2.95], [1.37, 1.81, 8.54], [8.37, 2.43, 0.23], [3.22, 5.06, 8.23], [9.43, 0.6, 8.64], [2.55, 0.59, 1.29], [8.88, 2.8, 5.39], [4.24, 9.02, 5.84]], "Ti": [[5.2, 1.38, 8.54], [0.88, 8.37, 10.49], [6.35, 2.29, 1.17], [9.25, 0.82, 10.48], [10.31, 5.51, 8.31], [8.1, 4.39, 4.03], [0.52, 0.29, 7.68], [9.48, 8.57, 2.59], [2.42, 1.48, 10.08], [2.95, 6.69, 9.32], [8.18, 4.25, 9.94], [4.96, 4.49, 8.97], [0.55, 0.54, 2.28], [3.06, 4.41, 1.33], [2.25, 3.46, 7.93], [3.35, 1.63, 2.74], [1.2, 9.96, 5.13], [7.51, 5.89, 7.18], [4.05, 5.76, 4.18], [7.59, 10.28, 8.01], [8.24, 7.85, 9.86], [7.58, 2.93, 6.67], [4.79, 10.4, 4.87], [9.04, 8.31, 6.32], [6.9, 7.83, 4.33], [3.88, 9.6, 7.56], [1.55, 6.94, 3.3], [3.23, 9.1, 1.79], [6.61, 9.62, 1.05], [4.74, 2.75, 5.82]]}}, "density": {"method": "The volume that VASP's r²SCAN+rVV10 gave after the learned potential's quench.", "known_error": "It was 4% from the measured density (root mean square) in 45 oxide glasses and dense films.", "g_per_cm3": 4.31}, "thermal_conductivity": {"method": "Calculated by the harmonic theory of Allen and Feldman, in r²SCAN+rVV10 without spin, by our plane-wave PAW DFT code. That relaxed the cell's atoms again at its volume, to 0.003 eV/Å, and found its force constants by perturbation theory, at 500 eV and Γ. They were interpolated to 4×4×4 wavevectors, with the long-ranged forces of the Born charges. A mode's diffusivity sums its couplings to the others by the heat flux, and we gave that sum's delta function a Gaussian's standard deviation of 1.2 meV, which is four spacings of the lower half of the modes. The modes have Bose–Einstein statistics, and the structure is frozen at every temperature. Anharmonicity, the long free paths of sound waves, any electrons' heat and a film's interfaces are left out.", "known_error": "It usually reads low, and it failed its check on films. For about 55 bulk oxide glasses at room temperature, it gave a median 0.8 of the measured value, and 0.65 to 1.1 for eight in ten. About a quarter of those were measured as diffusivities, which we multiplied by our own heat capacities. For 19 oxide and nitride films the median was 0.8 too, but that range was 0.5 to 1.6, and it predicted the changes between one laboratory's films no better than assuming none. In–Zn and In–Ga–Zn oxides read 0.45 to 0.75, and no oxide of Hf or Zr could be checked. Other temperatures are nearly unchecked, and the cold values can be much lower still, as Si₃N₄'s was at 100 K.", "at_300_k_w_per_m_k": 1.09, "along_x_y_and_z_at_300_k_w_per_m_k": [1.07, 1.04, 1.17], "by_temperature_w_per_m_k": {"100 K": 0.486, "150 K": 0.717, "200 K": 0.886, "250 K": 1.01, "300 K": 1.09, "400 K": 1.2, "500 K": 1.27, "600 K": 1.3}}, "dielectric_response": {"method": "Perturbation theory in r²SCAN+rVV10 by our DFT code, on a shifted 2×2×2 mesh, with the ions' part from the harmonic modes at Γ. One soft mode can dominate that part in a cell.", "known_error": "These weren't themselves checked against measurements. In 356 oxide cells both constants were a median 2% above those of a method in VASP, whose static constant erred by about 25% against measured oxides. That one was 1.6 to 1.8 times too high for five of nine films with much La or Zr, and only 0.4 to 0.6 of the four highest measured constants, those of Nb₂O₅, SrTa₂O₆, LaLuO₃ and a bismuth borate.", "electronic_dielectric_constant": 5.44, "static_dielectric_constant": 34.6, "mean_born_charges_e": {"La": 4.54, "O": -2.67, "Ti": 5.28}}, "notes_on_the_results": {"remarks": ["One melt gave no relaxation. The relaxation stalled."]}, "run_times": ["r²SCAN+rVV10 relaxation, perturbation theory with a field and Allen–Feldman sums in our DFT code (100 atoms): 534 s on 16 vCPUs (AMD EPYC)."]}